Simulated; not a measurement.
{"material": "amorphous Zn₄₈Sn₂₈Si₁₈In₆ oxide", "family": "amorphous oxide semiconductors", "design": {"base": "Zn", "second": "In", "second_percent": 6, "third": "Si", "third_percent": 18, "fourth": "Sn", "fourth_percent": 28}, "nominal_atomic_percent": {"In": 2.41, "O": 59.84, "Si": 7.23, "Sn": 11.24, "Zn": 19.28}, "method": "One cell of this glass, which learned potentials quenched from the melt and DFT then relaxed. One cell's values scatter about the glass's. Springs kept the hot anions from pairing. So fast a quench leaves more disorder than a real glass has, and the composition may really crystallise or unmix. VASP then calculated the cells in r²SCAN+rVV10 at one k-point, without spin. A cell counts as relaxed if no force is over 0.15 eV/Å. A learned potential proposes how the ions follow a strain or a field, and directions in which it slides are pinned. That can leave one cell's modulus a fifth too high. The moduli are Voigt's averages, an upper bound. Neighbours are counted within 1.32 times the cation's usual distance to its three nearest anions, and their means are over the cations. The mean bond length averages each kind of bond's median. The formation energy is from the elements' crystals and molecules, whose runs had their own cutoff and k-meshes, with no correction. The electrons' responses are plain r²SCAN's. The spectrum is of independent electrons on a finer mesh, with the empty bands raised by HSE06's shift. Tauc's line is fitted where α is 30,000 to 200,000 per cm, and no gap is given where it ends well below the cells' lowest transitions. The index is at 633 nm, from ε∞ in a finite field, with that spectrum's dispersion.", "check_against_measurements": {"summary": "Against measurements on dense films and bulk glasses of oxides and oxynitrides, this method's mean error, and its root-mean-square error in a change, were: density 1% low and 5% (45 cases); Young's modulus 18% low and 21% (29 cases); index 1% high and 3% (34 cases); dielectric constant κ 3% low and 37% (76 cases); Tauc gap 13% low and 23% (31 cases, and 1 with no value). Over amorphous materials of all sorts, they were 1% high and 2% for 50 bond lengths, and 1% high and 13% for 53 coordination numbers. No formation energy or thermal conductivity was compared.", "properties": {"density": {"bar": "met", "least_change_taken_as_resolved": "12%"}, "Young's modulus": {"bar": "missed, with an error in a change of 21% (23% among films), against a bar of 11% and 64% for predicting no change", "least_change_taken_as_resolved": "26%"}, "refractive index": {"bar": "missed, with an error in a change of 4.1% among films, against a bar of 3.5% and 19% for predicting no change", "least_change_taken_as_resolved": "7%"}, "dielectric constant κ": {"bar": "missed, with an error in a change of 37% (45% among films), against a bar of 15% and 90% for predicting no change", "least_change_taken_as_resolved": "57%"}, "mean bond length": {"bar": "missed, with an error in a change of 2.7% among films, against a bar of 2% and 22% for predicting no change", "least_change_taken_as_resolved": "4%"}, "mean coordination number": {"bar": "missed, with an error in a change of 13% (15% among films), against a bar of 10% and 69% for predicting no change", "least_change_taken_as_resolved": "17%"}}}, "atoms_in_the_cell": {"In": 2, "O": 61, "Si": 7, "Sn": 12, "Zn": 20}, "density_g_per_cm3": 5.438, "youngs_modulus_gpa": 93.99, "mean_coordination": 4.902, "mean_bond_length_angstrom": 1.986, "formation_energy_ev_per_atom": -1.928, "bulk_modulus_gpa": 81.617, "shear_modulus_gpa": 35.927, "failures": [], "structure_from_the_learned_potential": {"cubic_cell_side_angstrom": 10.831, "positions_angstrom": {"In": [[2.734, 4.082, 6.417], [2.805, 9.852, 10.45]], "O": [[9.146, 3.321, 8.171], [9.426, 7.098, 4.736], [1.545, 8.236, 0.496], [9.727, 4.628, 0.735], [7.193, 9.548, 1.382], [0.795, 3.656, 7.252], [10.642, 0.821, 5.228], [4.937, 4.991, 10.075], [6.652, 7.557, 5.102], [8.209, 1.708, 9.953], [6.344, 4.941, 4.872], [6.999, 7.39, 10.59], [4.036, 9.683, 1.393], [2.268, 3.828, 0.895], [1.591, 4.485, 4.586], [3.049, 3.152, 8.502], [4.757, 8.043, 7.74], [0.275, 1.503, 2.453], [8.482, 6.659, 1.84], [6.124, 0.827, 8.719], [7.29, 8.833, 7.675], [3.457, 1.246, 0.056], [6.0, 3.243, 8.322], [2.503, 1.084, 5.851], [4.392, 3.099, 5.372], [3.977, 7.677, 10.504], [5.323, 10.561, 6.082], [6.616, 5.75, 7.958], [5.775, 6.855, 2.113], [4.133, 4.892, 3.437], [8.086, 1.341, 3.323], [5.478, 0.471, 3.584], [1.926, 6.155, 9.752], [2.745, 6.314, 1.631], [1.107, 0.016, 0.409], [1.727, 8.803, 8.571], [1.574, 7.503, 3.991], [8.457, 4.603, 3.189], [5.732, 9.679, 10.003], [7.396, 4.627, 10.22], [1.772, 10.073, 3.562], [0.255, 2.325, 10.335], [3.537, 10.746, 8.468], [7.973, 9.805, 4.846], [10.065, 8.845, 2.079], [6.245, 1.366, 1.273], [0.59, 0.62, 8.247], [5.968, 2.998, 3.216], [8.911, 10.059, 10.248], [1.171, 6.552, 6.753], [9.944, 8.462, 7.328], [0.037, 5.781, 2.793], [2.851, 1.822, 2.842], [2.436, 9.045, 5.965], [4.027, 8.474, 3.997], [3.846, 5.77, 6.527], [9.713, 4.712, 5.874], [9.85, 7.426, 10.105], [7.612, 2.383, 5.871], [8.614, 0.473, 7.251], [10.106, 5.574, 8.395]], "Si": [[2.564, 7.019, 0.179], [9.431, 5.336, 2.152], [6.184, 4.645, 9.075], [2.469, 8.824, 4.345], [10.153, 4.296, 7.378], [5.175, 3.98, 4.235], [6.557, 1.518, 2.888]], "Sn": [[1.408, 1.191, 4.13], [1.704, 1.953, 0.968], [1.919, 10.453, 7.256], [0.311, 6.04, 4.927], [8.684, 0.784, 5.19], [8.74, 8.346, 0.693], [7.074, 0.226, 10.682], [0.384, 7.272, 8.522], [8.404, 8.229, 5.977], [7.601, 2.064, 7.929], [5.4, 9.908, 7.917], [5.496, 8.462, 0.828]], "Zn": [[0.122, 10.436, 2.066], [6.33, 7.459, 8.793], [6.27, 5.635, 0.69], [10.499, 0.431, 9.963], [4.311, 1.808, 9.143], [9.303, 3.079, 10.613], [3.024, 4.445, 10.018], [8.118, 4.002, 4.965], [0.738, 7.575, 2.172], [8.942, 9.763, 8.325], [4.214, 0.672, 1.926], [5.65, 6.24, 6.263], [3.024, 7.39, 7.116], [2.299, 4.563, 2.689], [4.47, 1.197, 5.271], [4.048, 6.771, 3.077], [5.832, 9.41, 4.594], [1.23, 2.422, 8.641], [7.305, 6.446, 3.562], [8.99, 5.695, 9.989]]}}, "structure_relaxed_by_dft": {"cubic_cell_side_angstrom": 10.808, "positions_angstrom": {"In": [[2.725, 4.053, 6.405], [2.798, 9.848, 10.418]], "O": [[9.116, 3.311, 8.169], [9.378, 7.049, 4.728], [1.553, 8.233, 0.47], [9.729, 4.648, 0.694], [7.173, 9.534, 1.397], [0.789, 3.646, 7.249], [10.632, 0.849, 5.238], [4.92, 4.965, 10.064], [6.621, 7.558, 5.096], [8.19, 1.698, 9.934], [6.342, 4.944, 4.855], [7.001, 7.364, 10.583], [4.022, 9.672, 1.384], [2.252, 3.833, 0.877], [1.571, 4.42, 4.57], [3.048, 3.134, 8.465], [4.75, 8.005, 7.712], [0.275, 1.538, 2.463], [8.475, 6.649, 1.854], [6.115, 0.809, 8.697], [7.281, 8.804, 7.668], [3.447, 1.253, 0.043], [5.972, 3.216, 8.306], [2.505, 1.108, 5.859], [4.394, 3.096, 5.369], [3.993, 7.637, 10.484], [5.342, 10.542, 6.066], [6.608, 5.723, 7.944], [5.761, 6.848, 2.128], [4.12, 4.882, 3.426], [8.084, 1.329, 3.311], [5.474, 0.46, 3.578], [1.92, 6.139, 9.719], [2.718, 6.31, 1.634], [1.111, 0.021, 0.436], [1.742, 8.764, 8.533], [1.552, 7.505, 3.985], [8.442, 4.546, 3.147], [5.721, 9.644, 9.984], [7.381, 4.593, 10.207], [1.761, 10.098, 3.574], [0.249, 2.327, 10.316], [3.527, 10.717, 8.439], [7.99, 9.778, 4.825], [10.061, 8.829, 2.09], [6.226, 1.363, 1.266], [0.571, 0.599, 8.256], [5.958, 2.987, 3.209], [8.886, 10.034, 10.239], [1.154, 6.524, 6.725], [9.94, 8.452, 7.295], [0.043, 5.752, 2.789], [2.861, 1.849, 2.837], [2.433, 9.037, 5.95], [4.012, 8.473, 3.978], [3.82, 5.752, 6.489], [9.69, 4.675, 5.849], [9.839, 7.439, 10.085], [7.583, 2.368, 5.856], [8.604, 0.459, 7.237], [10.049, 5.576, 8.366]], "Si": [[2.566, 7.002, 0.168], [9.416, 5.308, 2.131], [6.167, 4.619, 9.061], [2.454, 8.827, 4.332], [10.122, 4.286, 7.363], [5.17, 3.977, 4.227], [6.552, 1.511, 2.88]], "Sn": [[1.412, 1.265, 4.141], [1.695, 1.962, 0.969], [1.897, 10.434, 7.237], [0.308, 6.011, 4.909], [8.677, 0.78, 5.183], [8.726, 8.341, 0.713], [7.051, 0.225, 10.656], [0.378, 7.254, 8.501], [8.379, 8.204, 5.967], [7.583, 2.045, 7.907], [5.387, 9.871, 7.894], [5.484, 8.442, 0.837]], "Zn": [[0.167, 10.415, 2.114], [6.32, 7.431, 8.788], [6.236, 5.61, 0.706], [10.457, 0.439, 9.986], [4.323, 1.808, 9.118], [9.275, 3.123, 10.513], [3.004, 4.429, 9.974], [8.103, 3.971, 4.925], [0.747, 7.543, 2.146], [8.938, 9.729, 8.32], [4.203, 0.688, 1.919], [5.624, 6.239, 6.256], [3.005, 7.372, 7.103], [2.29, 4.545, 2.678], [4.476, 1.199, 5.274], [4.028, 6.758, 3.085], [5.819, 9.392, 4.56], [1.227, 2.404, 8.629], [7.302, 6.438, 3.568], [8.93, 5.732, 9.96]]}}, "run_times": ["melt and quench on the learned potential PET-MAD-S 1.6 (with VASP's single points, to correct its pressure), 6 runs (97 to 102 atoms): 3,155 to 16,313 s each on 16 vCPUs (AMD EPYC).", "r²SCAN+rVV10 relaxation in VASP, 6 runs (97 to 102 atoms): 769 to 2,217 s each on 16 vCPUs (AMD EPYC).", "r²SCAN response to a field in VASP, 4 runs (97 to 102 atoms): 2,170 to 3,700 s each on 16 vCPUs (AMD EPYC).", "r²SCAN+rVV10 force constants in VASP, 4 runs (97 to 102 atoms): 1,571 to 2,037 s each on 16 vCPUs (AMD EPYC, Intel Xeon).", "r²SCAN+rVV10 elastic constants in VASP, 6 runs (97 to 102 atoms): 2,311 to 4,630 s each on 16 vCPUs (AMD EPYC, Intel Xeon).", "HSE06 levels in VASP, 4 runs (97 to 102 atoms): 295 to 359 s each on 16 vCPUs (AMD EPYC).", "r²SCAN optical spectrum in VASP, 4 runs (97 to 102 atoms): 1,476 to 2,539 s each on 16 vCPUs (AMD EPYC)."]}